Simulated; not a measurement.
{"formula": "RbLiBr2", "space_group": "Cmcm", "property": "relaxed structure and formation energy", "method": {"name": "r²SCAN+rVV10", "program": "dft", "known_error": "On compounds with a large volume per atom in our tests, it missed measured formation enthalpies by 0.06 eV per atom and volumes by 1.7% on average. Its competing phases and elements may have used any of our builds. Put on one zero, their energies agreed within 0.13 meV per atom in nine of ten, but about one magnetic run in fifty ended in another state."}, "notes": ["A learned potential took the relaxation's first steps, and DFT finished it. No distortion of lower symmetry was looked for, except any that an order of spins or orbitals brings, so the crystal may be unstable against one.", "The hull is built from a list of measured and predicted phases of these elements, in the same method. Most of those were relaxed by a learned potential and then loosely by DFT, which in a few left the potential's cell as it was.", "A label such as Br1 counts that element's sites, in the structure's order.", "The formation energy is relative to bcc Rb, bcc Li and solid Br₂.", "The gap of a halide in r²SCAN+rVV10 is typically 25 to 35% too narrow, by our tests."], "values": {"formation_energy_eV_per_atom": -1.864, "energy_above_hull_meV_per_atom": 1, "cohesive_energy_eV_per_atom": 3.22, "band_gap_eV": 4.97, "gap_is_direct": true, "least_direct_gap_eV": 4.97, "density_g_per_cm3": 3.42, "volume_Å3_per_atom": 30.65, "magnetic_order": "none", "dimensions_of_bonding": 3, "is_polar": false, "nearest_neighbours_Å": {"Li–Br": 2.49, "Rb–Br": 3.43}, "neighbours": {"Rb": "8 Br (2 at 3.43, 4 at 3.44 and 2 at 3.90 Å)", "Li": "4 Br (2 at 2.49 and 2 at 2.54 Å) [LiBr₄ tetrahedron, angles 98 to 117°]", "Br1": "2 Li at 2.49 Å (180° apart) and 4 Rb at 3.44 Å", "Br2": "2 Li at 2.54 Å (117° apart) and 4 Rb (2 at 3.43 and 2 at 3.90 Å)"}, "shortest_distances_of_other_pairs_Å": {"Rb–Li": 3.99}, "lowest_mixture_of_other_formulas": [{"formula": "Rb2LiBr3", "space_group": "Pnma", "share_of_atoms": 0.75, "formation_energy_eV_per_atom": -1.908, "structure_is_from": "Alexandria"}, {"formula": "LiBr", "space_group": "Fm-3m", "share_of_atoms": 0.25, "formation_energy_eV_per_atom": -1.736, "structure_is_from": "the Materials Project"}], "energy_above_that_mixture_meV_per_atom": 1}, "measured": ["Measured at an unlisted temperature: a = 4.364 Å, b = 15.120 Å and c = 7.654 Å (Gaebell and Meyer, Zeitschrift für anorganische und allgemeine Chemie 513, 15, 1984; COD 1542197). The relaxed volume is 2.9% smaller. In the measured cell, the relaxed fractional coordinates put every atom within 0.09 Å of its measured place.", "Measured: volume 31.56 Å³/atom (diffraction)."], "structure": {"cell": {"a": 4.334, "b": 15.041, "c": 7.524}, "sites": [["Rb", "4c", 0, 0.3733, 0.25], ["Li", "4c", 0, 0.1083, 0.25], ["Br", "4a", 0, 0, 0], ["Br", "4c", 0, 0.6962, 0.25]], "relaxed_in": "r²SCAN+rVV10", "before_relaxation": {"source": "a measured one from the Crystallography Open Database", "space_group": "Cmcm", "cell": {"a": 4.364, "b": 15.12, "c": 7.654}, "sites": [["Rb", "4c", 0, 0.3729, 0.25], ["Li", "4c", 0, 0.1029, 0.25], ["Br", "4a", 0, 0, 0], ["Br", "4c", 0, 0.6962, 0.25]]}}, "notes_on_the_results": {"notes": ["Through its 4 Br, Li shares corners with 4 Li (Li–Br–Li 117 to 180°). That count leaves out Rb.", "Another structure of this formula, one built by analogy with a form of CsLiBr₂, in space group P4/nmm, lies 12 meV per atom above the crystal.", "The relaxed crystal is itself among the listed phases, one from the Materials Project, and the Materials Project or the COD lists a sample in its space group.", "No moments survive from a start with parallel spins.", "The band gap is direct, at Γ."]}, "run_times": {"relaxation_and_ground_state": ["r²SCAN+rVV10 single point, 2 runs (8 atoms): 8 s (48 k-points, spin-polarised) and 10 s (160 k-points) on 4 vCPUs (AMD EPYC).", "r²SCAN+rVV10 relaxation (8 atoms, 48 k-points, 5 steps): 12 s on 4 vCPUs (AMD EPYC).", "r²SCAN+rVV10 single point with band energies, 2 runs (8 atoms, 48 k-points): 7 s (bands at 4 k-points) and 13 s (bands at 71 k-points) on 4 vCPUs (AMD EPYC).", "Together these used 3.3 vCPU-minutes."]}}